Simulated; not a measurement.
{"formula": "BaAlF5", "space_group": "P2_12_12_1", "property": "electric field gradients and quadrupole couplings", "method": {"name": "r²SCAN", "program": "dft", "known_error": "In our tests on 74 crystals, 83 quadrupole couplings of various elements lay typically 10% from the measured ones, and within 25% four times in five, though small ones can be far off."}, "notes": ["The gradients are for atoms at rest. Vzz is the tensor's principal value of largest size. A coupling is the size of eQVzz/h, for the isotope's tabulated quadrupole moment Q (Stone, IAEA, INDC(NDS)-0833, 2021). A site's number counts its element's sites in the structure's order.", "The remaining notes are on the crystal's structure and ground state.", "The gap of a halide in r²SCAN is typically 25 to 35% too narrow, by our tests."], "values": {"sites": {"Ba": {"Vzz_1e21_V_per_m2": -4.14, "asymmetry": 0.65, "isotope": "137Ba", "quadrupole_coupling_size_MHz": 23.6, "highest_NQR_line_MHz": 12.6}, "Al": {"Vzz_1e21_V_per_m2": -1.46, "asymmetry": 0.13, "Vzz_axis": "towards a neighbouring F", "isotope": "27Al", "quadrupole_coupling_size_MHz": 5.17, "highest_NQR_line_MHz": 1.54}, "F1": {"Vzz_1e21_V_per_m2": 9.94, "asymmetry": 0.12}, "F2": {"Vzz_1e21_V_per_m2": 5.85, "asymmetry": 0.7}, "F3": {"Vzz_1e21_V_per_m2": 4.62, "asymmetry": 0.45}, "F4": {"Vzz_1e21_V_per_m2": 5.85, "asymmetry": 0.3}, "F5": {"Vzz_1e21_V_per_m2": 5.95, "asymmetry": 0.2}}}, "structure": {"cell": {"a": 4.873, "b": 5.625, "c": 13.695}, "sites": [["Ba", "4a", 0.2272, 0.1592, 0.3422], ["Al", "4a", 0.1787, 0.1492, 0.0841], ["F", "4a", 0.0269, 0.8444, 0.4988], ["F", "4a", 0.0495, 0.8999, 0.0197], ["F", "4a", 0.1074, 0.6492, 0.3318], ["F", "4a", 0.15, 0.0484, 0.667], ["F", "4a", 0.2008, 0.5954, 0.6483]], "relaxed_in": "r²SCAN", "starting_structure": "a measured one from the Crystallography Open Database"}, "ground_state": {"method": "r²SCAN", "program": "dft", "energy_above_hull_meV_per_atom": 0, "magnetic_order": "none"}, "notes_on_the_results": {"notes": ["Among the atoms of Al, Vzz lies along 4 different directions.", "By Löwdin's projections, Al's p orbital along the axis of Vzz holds 0.38 electrons, and the two across it 0.37 each on average. These counts move charge from anions to cations, so they compare only between sites with like neighbours, and to about 0.03 electron. In our tests an imbalance of under 0.2 electron followed the gradient poorly."]}, "run_times": {"this_property": ["r²SCAN single point with electric field gradients (28 atoms, 100 k-points): 8 s on 16 vCPUs (AMD EPYC).", "r²SCAN single point (28 atoms, 100 k-points): 22 s on 16 vCPUs (AMD EPYC).", "Together these used 8.0 vCPU-minutes."]}}